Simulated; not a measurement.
{"formula": "KSr2LaSe4", "space_group": "P2/m", "property": "electric field gradients and quadrupole couplings", "method": {"name": "r²SCAN+rVV10", "program": "dft", "known_error": "In our tests on 74 crystals, 83 quadrupole couplings of various elements lay typically 10% from the measured ones, and within 25% four times in five, though small ones can be far off."}, "notes": ["The gradients are for atoms at rest. Vzz is the tensor's principal value of largest size. A coupling is the size of eQVzz/h, for the isotope's tabulated quadrupole moment Q (Stone, IAEA, INDC(NDS)-0833, 2021). A site's number counts its element's sites in the structure's order.", "The remaining notes are on the crystal's structure and ground state.", "The gap in r²SCAN+rVV10 is typically 20 to 30% too narrow, by our tests."], "structure": {"cell": {"a": 7.594, "b": 4.429, "c": 7.675, "beta": 108.68}, "sites": [["K", "1a", 0, 0, 0], ["Sr", "1e", 0.5, 0.5, 0], ["Sr", "1g", 0.5, 0, 0.5], ["La", "1f", 0, 0.5, 0.5], ["Se", "2m", 0.2449, 0, 0.7378], ["Se", "2n", 0.2539, 0.5, 0.2684]], "relaxed_in": "r²SCAN+rVV10", "starting_structure": "a calculated one from the Alexandria database"}, "values": {"sites": {"K": {"Vzz_1e21_V_per_m2": -0.45, "asymmetry": 0.46, "isotope": "39K", "quadrupole_coupling_size_MHz": 0.653, "highest_NQR_line_MHz": 0.337}, "Sr1": {"Vzz_1e21_V_per_m2": -1.78, "asymmetry": 0.4, "isotope": "87Sr", "quadrupole_coupling_size_MHz": 13.1, "highest_NQR_line_MHz": 2.16}, "Sr2": {"Vzz_1e21_V_per_m2": 1.41, "asymmetry": 0.51, "isotope": "87Sr", "quadrupole_coupling_size_MHz": 10.4, "highest_NQR_line_MHz": 1.69}, "La": {"Vzz_1e21_V_per_m2": -6.57, "asymmetry": 0.25, "Vzz_axis": "towards a neighbouring Se", "isotope": "139La", "quadrupole_coupling_size_MHz": 32.7, "highest_NQR_line_MHz": 6.97}, "Se1": {"Vzz_1e21_V_per_m2": -6.77, "asymmetry": 0.06}, "Se2": {"Vzz_1e21_V_per_m2": 4.21, "asymmetry": 0.06}}}, "ground_state": {"method": "r²SCAN+rVV10", "program": "dft", "energy_above_hull_meV_per_atom": 50, "magnetic_order": "none"}, "run_times": {"this_property": ["r²SCAN+rVV10 single point with electric field gradients (8 atoms, 144 k-points): 38 s on 4 vCPUs (Intel Xeon)."]}}